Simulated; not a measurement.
{"formula": "Ba8Ni6N7", "space_group": "C2/c", "property": "magnetic ground state among collinear orders", "method": {"name": "r²SCAN", "program": "dft", "known_error": "On insulators without a U in our tests, it told rightly whether a magnet has a net moment or is an antiferromagnet in 124 of 135, missed measured ordered moments by 0.4 μB on average, and gave an order to 9 of 22 that really have none. Its competing phases and elements may have used any of our builds. Put on one zero, their energies agreed within 0.13 meV per atom in nine of ten, but about one magnetic run in fifty ended in another state."}, "notes": ["The moments are spins alone, and a site's is that within a sphere whose radius is about 0.4 of its atom's shortest bond.", "A label such as Ni1 counts that element's sites, in the structure's order."], "caution": "Some of these results are doubtful; see the notes after them.", "values": {"magnetic_order": "ferrimagnetic", "kind_of_order_is_decided_in_this_method": true, "net_moment_μB_per_formula_unit": 1.0, "magnetisation_T": 0.026, "site_moments_μB": {"Ni1": [0.54, 0.4], "Ni2": [0.56, -0.46], "Ni3": [0.22, -0.43], "N1": -0.05, "N2": 0.19, "N4": [0.12, -0.03], "N5": [0.17, -0.17]}, "list_of_orders": [{"order": "the ground state's order (spins opposed in half of the Ni1–Ni2 pairs at 2.56 Å, all of the Ni3–Ni3 pairs at 3.49 Å and none of the Ni1–Ni1 pairs at 5.09 Å)", "energy_meV_per_magnetic_atom": -7.5}, {"order": "spins opposed in all of the Ni1–Ni2 pairs at 2.56 Å, half of the Ni3–Ni3 pairs at 3.49 Å and all of the Ni1–Ni1 pairs at 5.09 Å (0.4 μB on only 5/6 of the Ni)", "energy_meV_per_magnetic_atom": -6.3}, {"order": "spins opposed in half of the Ni1–Ni2 pairs at 2.56 Å and none of the Ni1–Ni1 pairs at 5.09 Å (0.5 μB on only 5/6 of the Ni)", "energy_meV_per_magnetic_atom": -4.5}, {"order": "spins opposed in all of the Ni1–Ni2 pairs at 2.56 Å, none of the Ni3–Ni3 pairs at 3.49 Å and none of the Ni1–Ni1 pairs at 5.09 Å", "energy_meV_per_magnetic_atom": 0}]}, "structure": {"cell": {"a": 9.517, "b": 16.61, "c": 12.004, "beta": 107.03}, "sites": [["Ba", "4e", 0, 0.2473, 0.25], ["Ba", "4e", 0, 0.9177, 0.25], ["Ba", "8f", 0.0651, 0.298, 0.6033], ["Ba", "8f", 0.0855, 0.4678, 0.1429], ["Ba", "8f", 0.207, 0.0896, 0.1001], ["Ni", "8f", 0.1391, 0.0793, 0.3858], ["Ni", "8f", 0.2475, 0.119, 0.6013], ["Ni", "8f", 0.2479, 0.2085, 0.8669], ["N", "4c", 0.25, 0.25, 0], ["N", "4e", 0, 0.0851, 0.25], ["N", "4e", 0, 0.5922, 0.25], ["N", "8f", 0.1946, 0.4418, 0.5001], ["N", "8f", 0.238, 0.1691, 0.7286]], "relaxed_in": "r²SCAN", "starting_structure": "a calculated one from the Materials Project"}, "ground_state": {"method": "r²SCAN", "program": "dft", "energy_above_hull_meV_per_atom": 4}, "notes_on_the_results": {"notes": ["By their coarse meshes of k-points, the list's energies can be several meV off.", "Spins are opposed in half of the Ni1–Ni2 pairs at 2.57 Å and in none of the Ni2–Ni3 pairs at 3.52 Å. The pairs that N bridges at over 140° are Ni–N–Ni at 3.47 Å (180°), all opposed; and Ni–N–Ni at 3.52 Å (171°) and 3.55 Å (174°), all parallel.", "This is the lowest state found from 68 collinear starts. The list's distances and energies, per magnetic atom, are from rougher runs with fewer k-points, on the structure relaxed from parallel spins. With the two compared states relaxed and with the full k-points, this state lies 11.1 meV per magnetic atom below the state that parallel spins led to. Some spins of a parallel start turned over by themselves, so there is no relaxed parallel state to compare with. The list leaves out further states, from −1.9 up. The atoms that count as magnetic here are 5/6 of the Ni.", "In its magnetic order, a distortion shifts atoms by up to 0.02 Å, which is averaged out in the structure that is given.", "Calculated moments can open a gap as narrow as this crystal's in one that is really a metal, as r²SCAN's do in TaSe₂, though a real gap may also be wider."]}}